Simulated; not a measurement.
{"formula": "Na5Sm4Si4O16F", "space_group": "I-4", "property": "Pockels effect", "method": {"name": "r²SCAN perturbation theory for χ⁽²⁾, the Raman tensors, the Born charges and the vibrations at Γ, in a clamped cell at 0 K and at low optical frequency", "program": "Our DFT code, with our own scripts for combining those by Veithen, Gonze and Ghosez's formula", "known_error": "In our tests on ten bulk crystals with gaps over 1.5 eV in r²SCAN, a main entry was typically 16% from the measured one and 0.6 to 1.3 times it, but three or four times off against films of AlN and GaN, and other entries were rougher."}, "notes": ["r is in Voigt's notation, with x, y and z along a, b and c. Symmetry gives the entries that aren't listed, and all change sign in the inverted crystal.", "Each largest value is over all polarisations of the light and directions of the field. The field's sense, which isn't given, is the one that makes r positive, and its parts' signs follow that.", "A field E changes the refractive index n by −n³rE/2.", "The tests that give the known error had no compound of Sm.", "The remaining notes are on the crystal's structure and ground state.", "Sm is calculated as trivalent, with its 4f electrons held in the core, so their moment and levels are left out. Its PAW file is pslibrary's, regenerated with an added f projector that was set by agreement with VASP.", "Sm's empty 4f level may really lie below the conduction band, and narrow the gap.", "The gap in r²SCAN is usually too narrow, unless a real 4f level lies inside it."], "structure": {"cell": {"a": 11.768, "c": 5.455}, "sites": [["Na", "2a", 0, 0, 0], ["Na", "8g", 0.0889, 0.3944, 0.4866], ["Sm", "8g", 0.1164, 0.8167, 0.4773], ["Si", "8g", 0.1026, 0.2474, 0.9898], ["O", "8g", 0.035, 0.2116, 0.7413], ["O", "8g", 0.0477, 0.1849, 0.2273], ["O", "8g", 0.1075, 0.3851, 0.0239], ["O", "8g", 0.2026, 0.7671, 0.0591], ["F", "2b", 0, 0, 0.5]], "relaxed_in": "r²SCAN", "starting_structure": "a calculated one from the Materials Project"}, "values": {"largest_r_pm_per_V": 0.29, "largest_n3r_pm_per_V": 1.51, "largest_n3r_over_the_permittivity_along_the_field_pm_per_V": 0.13, "of_the_largest_r": {"light_polarised": "at θ = 64° from z and φ = −41° from x", "field": "at θ = 38° from z and φ = −58° from x", "electrons_part_pm_per_V": 0.0, "ions_part_pm_per_V": 0.29, "clamped_permittivity_along_the_field": 13.4, "vibrations_that_give_most": [{"frequency_cm-1": 72, "part_pm_per_V": 0.2, "kinetic_energy": "62% on Na, 16% on Sm and 14% on O"}, {"frequency_cm-1": 191, "part_pm_per_V": -0.16, "kinetic_energy": "68% on O and 21% on Sm"}]}, "of_the_largest_n3r_over_the_permittivity": {"light_polarised": "at θ = 51° from z and φ = −40° from x", "field": "at θ = 71° from z and φ = −59° from x", "refractive_index": 1.731, "r_pm_per_V": 0.27, "electrons_part_pm_per_V": 0.02, "ions_part_pm_per_V": 0.25, "clamped_permittivity_along_the_field": 10.5, "vibrations_that_give_most": [{"frequency_cm-1": 300, "part_pm_per_V": -0.15, "kinetic_energy": "77% on O and 11% on F"}, {"frequency_cm-1": 160, "part_pm_per_V": 0.11, "kinetic_energy": "51% on Na, 36% on O and 10% on Sm"}]}, "r_pm_per_V": {"r63": 0.28, "r41": 0.23, "r51": 0.04, "r13": -0.04}, "electrons_parts_pm_per_V": {"r63": 0.0, "r41": 0.0, "r51": 0.09, "r13": 0.1}, "ions_parts_pm_per_V": {"r63": 0.28, "r41": 0.22, "r51": -0.06, "r13": -0.13}, "refractive_indices_for_light_polarised": {"across c": 1.727, "along c": 1.739}}, "ground_state": {"method": "r²SCAN", "program": "our DFT code", "energy_above_hull_meV_per_atom": 0, "magnetic_order_without_4f_moments": "none"}, "notes_on_the_results": {"notes": ["The electrons' response keeps r²SCAN's own gap, which is about 5.5 eV on its k-mesh, though a mesh can miss the band edges. The cell is clamped, as above its acoustic resonances, so the part that a piezoelectric strain adds is left out.", "An assumed error of 0.06 eV/Å² in the force constants could change the largest r by about 0.05 pm/V.", "The product n³r is largest for about the same light and field as r.", "An assumed error of 0.06 eV/Å² in the force constants could change the r in the largest n³r over the permittivity by about 0.03 pm/V."]}, "run_times": {"this_property": ["Our DFT code, r²SCAN DFPT Raman tensors and χ⁽²⁾ with their ground state (30 atoms, 3×3×3 k-mesh, 4×4×4 k-mesh for the field's response in a reduced basis): 22 min on 16 vCPUs (Intel Xeon).", "Our DFT code, r²SCAN DFPT Γ-point phonons, permittivity and Born charges with their ground state (30 atoms, 24 k-points): 16 min on 16 vCPUs (Intel Xeon).", "Together these used 10 vCPU-hours."]}}